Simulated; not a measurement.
{"formula": "Mn3As", "space_group": "Cmcm", "property": "magnetic moments under pressure", "method": {"name": "r²SCAN, from cells of slightly less and more volume with the shape and atoms relaxed, at 0 K", "program": "dft", "known_error": "In our tests of r²SCAN on three strongly magnetic metals, the net moment's fall with pressure was within 12% of the measured one in two of them, but three times too small in YFe₂, and in 29 crystals whose d ln m/d ln V was 1 or more, another meta-GGA found no magnetic order in half, and typically differed by a factor of two in the rest."}, "notes": ["The remaining notes are on the crystal's structure and ground state.", "r²SCAN can give a metal moments that are too large, or that the real one lacks, and can choose the wrong order.", "r²SCAN's large moments on Mn made several metals' volumes over 5% too large in our tests."], "caution": "Some of these results are doubtful; see the notes after them.", "structure": {"cell": {"a": 3.846, "b": 16.517, "c": 3.85}, "sites": [["Mn", "4c", 0, 0.0562, 0.25], ["Mn", "4c", 0, 0.4448, 0.25], ["Mn", "4c", 0, 0.8148, 0.25], ["As", "4c", 0, 0.6613, 0.25]], "relaxed_in": "r²SCAN", "starting_structure": "a calculated one from the Materials Project"}, "values": {"log_moment_slope_with_log_volume": null, "hydrostatic_bulk_modulus_GPa": null}, "ground_state": {"method": "r²SCAN", "program": "dft", "energy_above_hull_meV_per_atom": 0, "magnetic_order": "antiferromagnetic"}, "notes_on_the_results": {"notes": ["Under pressure the stress doesn't follow the strain smoothly, as happens near a transition, so the numbers that follow may be far off, and don't count as results. With 2% less and more volume (steps of 0.02 in ln V), and the shape and atoms relaxed, in the same magnetic order, the pressure changes by −0.97 and −1.19 GPa, which is a bulk modulus of 5.4 GPa. Each 1% of volume changes a by 0.55%, b by −0.12% and c by 0.57%. The integral of the spin density's size, which is 2.93 μB per atom, changes by −3.87% when squeezed and by +1.88% when stretched. Those make no single slope, as where the spin state changes. The squeezed side alone gives a d ln m/d ln V of 1.93 and the stretched side 0.94, and neither counts as a result.", "Its elastic constants didn't settle whether the structure is mechanically stable, and these results are for it with its symmetry kept."]}, "run_times": {"this_property": ["r²SCAN relaxation in a fixed cell, 8 runs (8 atoms, 720 k-points, spin-polarised): from 32 s (2 steps) to 66 s (3 steps) on 16 vCPUs (AMD EPYC), summing to 6.0 min."]}}